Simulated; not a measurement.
{"formula": "YCu2Al5", "space_group": "Immm", "property": "relaxed structure and formation energy", "method": {"name": "r²SCAN", "program": "dft", "known_error": "On alloys and other crystals with few anions or none in our tests, it missed measured formation enthalpies by 0.05 eV per atom and volumes by 1.5% on average. Its competing phases and elements may have used one too. Put on one zero, their energies agreed within 0.13 meV per atom in nine of ten, but about one magnetic run in fifty ended in another state."}, "notes": ["A learned potential took the relaxation's first steps, and DFT finished it. No distortion of lower symmetry was looked for, except any that an order of spins or orbitals brings, so the crystal may be unstable against one.", "The hull is built from a list of measured and predicted phases of these elements, in the same method. Most of those were relaxed by a learned potential and then loosely by DFT, which in a few left the potential's cell as it was.", "In our tests the cohesive energies of 22 transition metals missed by 0.4 eV per atom on average, and a compound carries its elements' errors in proportion.", "The states at the Fermi level are averaged over about 0.1 eV.", "A label such as Al1 counts that element's sites, in the structure's order.", "The formation energy is relative to hcp Y (ferromagnetic in r²SCAN, unlike the real metal; the moments lower it by about 40 meV per atom), fcc Cu and fcc Al.", "Our list of phases has no other structure of this formula, so none was compared."], "values": {"formation_energy_eV_per_atom": -0.376, "energy_above_hull_meV_per_atom": 12, "cohesive_energy_eV_per_atom": 4.11, "band_gap_eV": 0.0, "states_at_fermi_level_per_eV_per_atom": 0.27, "unenhanced_sommerfeld_coefficient_mJ_per_K2_per_mol_of_atoms": 0.63, "density_g_per_cm3": 4.37, "volume_Å3_per_atom": 16.69, "magnetic_order": "none", "dimensions_of_bonding": 3, "is_polar": false, "nearest_neighbours_Å": {"Cu–Al": 2.4, "Y–Cu": 3.05}, "neighbours": {"Y": "4 Cu at 3.05 Å and 14 Al (8 at 3.31, 4 at 3.56 and 2 at 3.59 Å)", "Cu": "7 Al (1 at 2.40, 2 at 2.41 and 4 at 2.57 Å) and 2 Y at 3.05 Å", "Al1": "2 Cu at 2.40 Å (180° apart), 8 Al at 2.78 Å and 2 Y at 3.59 Å", "Al2": "3 Cu (1 at 2.41 and 2 at 2.57 Å), 6 Al at 2.70 to 2.88 Å and 2 Y at 3.31 Å"}, "shortest_distances_of_other_pairs_Å": {"Y–Y": 3.93, "Cu–Cu": 3.93}, "lowest_mixture_of_other_formulas": [{"formula": "YCu4Al8", "space_group": "I4/mmm", "share_of_atoms": 0.361, "formation_energy_eV_per_atom": -0.339, "structure_is_from": "the Materials Project"}, {"formula": "YCu5Al7", "space_group": "Imm2", "share_of_atoms": 0.361, "formation_energy_eV_per_atom": -0.376, "structure_is_from": "the Materials Project"}, {"formula": "YAl3", "space_group": "P6_3/mmc", "share_of_atoms": 0.278, "formation_energy_eV_per_atom": -0.468, "structure_is_from": "the Materials Project"}], "energy_above_that_mixture_meV_per_atom": 12}, "structure": {"cell": {"a": 3.927, "b": 7.174, "c": 9.477}, "sites": [["Y", "2a", 0, 0, 0], ["Cu", "4j", 0.5, 0, 0.2464], ["Al", "2d", 0.5, 0, 0.5], ["Al", "8l", 0, 0.1878, 0.348]], "relaxed_in": "r²SCAN", "before_relaxation": {"source": "a calculated one from the Alexandria database", "space_group": "Immm", "cell": {"a": 3.95, "b": 7.219, "c": 9.558}, "sites": [["Y", "2a", 0, 0, 0], ["Cu", "4j", 0.5, 0, 0.2467], ["Al", "2d", 0.5, 0, 0.5], ["Al", "8l", 0, 0.1884, 0.3489]]}}, "notes_on_the_results": {"notes": ["The relaxed crystal is itself among the listed phases, one from Alexandria.", "No lower state came from starting with parallel spins.", "Its electrons could fill whole bands, but these overlap the next by at least 1.65 eV."]}, "run_times": {"relaxation_and_ground_state": ["The learned potential PET-MAD, first guess at the structure, which DFT may not use (8 atoms): 19 s on 4 vCPUs (AMD EPYC).", "r²SCAN single point, 5 runs (8 atoms): from 4 s (288 k-points, light settings) to 18 s (288 k-points, spin-polarised, light settings) on 4 vCPUs (Intel Xeon), summing to 48 s.", "r²SCAN relaxation (8 atoms, 288 k-points, 5 steps): 16 s on 4 vCPUs (Intel Xeon).", "r²SCAN single point with band energies (8 atoms, 360 k-points, bands at 286 k-points): 15 s on 4 vCPUs (AMD EPYC 9R45).", "Together these used 6.5 vCPU-minutes."]}}